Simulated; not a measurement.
{"formula": "Zn2AlCr3Se8", "space_group": "R-3m", "property": "altermagnetism and spin splitting", "method": {"name": "r²SCAN", "program": "dft", "known_error": "Its classing of a given order agreed with a second analysis for all 137 antiferromagnets in our tests, so it is as sure as the calculated order and structure."}, "notes": ["The remaining notes are on the crystal's structure and ground state.", "r²SCAN can choose the wrong magnetic order, or give one to a crystal that really has none."], "caution": "The crystal's structure or ground state is in some doubt; see the notes after the results.", "structure": {"cell": {"a": 7.462, "c": 18.253}, "sites": [["Zn", "6c", 0, 0, 0.3758], ["Al", "3a", 0, 0, 0], ["Cr", "9d", 0.5, 0, 0.5], ["Se", "6c", 0, 0, 0.2409], ["Se", "18h", 0.1542, 0.8458, 0.0866]], "relaxed_in": "r²SCAN", "starting_structure": "a calculated one, made by putting other elements into a structure from the Materials Project or the Crystallography Open Database and relaxing it with the learned potential PET-OMat"}, "values": {"is_altermagnet": false, "largest_spin_moment_within_a_sphere_μB": 2.91}, "ground_state": {"method": "r²SCAN", "program": "dft", "energy_above_hull_meV_per_atom": 6, "magnetic_order": "antiferromagnetic"}, "notes_on_the_results": {"notes": ["In the calculated order, spins are parallel out to 3.73 Å, and opposed in half of the Cr–Cr pairs at 6.46 Å and in half at 7.46 Å. The real crystal's pattern can be another.", "It isn't an altermagnet, since a translation takes one spin's atoms to the other's, which makes the two spins' bands the same at every k-point. None of the orders that were searched is one.", "The remaining notes are on the crystal's structure and ground state.", "Without a U, the gap in r²SCAN of a compound with moments on an open d shell can be several times too narrow."]}}